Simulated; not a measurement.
{"formula": "In4As3P", "space_group": "Pmm2", "property": "point defect", "of": {"defect": "C on As's site", "site": ["As", "2g", 0, 0.2536, 0.7538]}, "method": {"name": "HSE06 supercell at one k-point, with the atoms held where r²SCAN+rVV10 left them after a search in PBEsol, and corrected for its size", "program": "VASP 6.6.1, with our DFT code for the band gap and the permittivities, and pydefect 0.10.1 for the correction", "known_error": "Only two deep acceptors' levels were checked, which were 0.06 and 0.13 eV deeper than measured."}, "notes": ["Charges from +3 to −1 were calculated, in a supercell of 48 atoms whose images lie 10.4 Å apart. There, at one mean-value k-point, away from Γ, VASP relaxed 14 defect structures with PBEsol, and then, with r²SCAN+rVV10, the best at each charge that the defect held. A relaxation stops, often at its first step in the second functional, once it is predicted to gain under 4 meV more in the first or 8 meV in the second, and that gain is counted. One that runs out of steps may have up to 50 meV left. The size correction (after Kumagai and Oba) uses a static permittivity of 13.7 to 14.4 by axis, from our DFT code's perturbation theory with r²SCAN. That functional gives this crystal a direct gap of only 0.36 eV, so the permittivity is a rough one, from a coarse k-mesh that avoids the points of high symmetry. Of two sites it is on the one that is lowest at a charge of −1, by 0.06 eV in PBEsol. Its other charges were started only there, and on another site its levels may differ.", "Only the nearest neighbours are listed, so longer bonds may be left out.", "A shallow level's depth isn't the hybrid's own, since the model takes its mass and permittivity from the study in r²SCAN."], "caution": "Some of these results are doubtful; see the notes after them.", "values": {"host_band_gap_eV": 0.64, "stable_charges": [0, -1], "transition_levels": [{"charges": "0/-1", "above_valence_band_eV": 0.02, "below_conduction_band_eV": 0.62, "kind": "shallow acceptor"}]}, "structure": {"cell": {"a": 4.264, "b": 8.531, "c": 6.032}, "sites": [["In", "1a", 0, 0, 0], ["In", "1b", 0, 0.5, 0.0151], ["In", "2h", 0.5, 0.2559, 0.4998], ["As", "1c", 0.5, 0, 0.2544], ["As", "2g", 0, 0.2536, 0.7538], ["P", "1d", 0.5, 0.5, 0.2532]], "relaxed_in": "r²SCAN+rVV10", "starting_structure": "a calculated one from the Materials Project"}, "ground_state": {"method": "r²SCAN+rVV10", "program": "our DFT code", "energy_above_hull_meV_per_atom": 2, "magnetic_order": "none"}, "notes_on_the_results": {"notes": ["VASP then ran HSE06 on two of the defect's structures and on the perfect cell, with the atoms held. Those are the states that were stable in r²SCAN or might become so, and the hybrid hasn't tested any other charge. The valence-band top is the perfect cell's highest level, moved by r²SCAN's step from its k-point to the true top, and the gap of 0.6 eV is HSE06's by our DFT code.", "As the Fermi level rises through the gap, the defect's charge goes from 0 to −1. (0/−1) is shallow: no deeper state of its hole was found, and a hydrogen-like model with a calculated band mass of 0.26 free-electron masses binds it by roughly 0.018 eV. No positive state was found to be stable in the gap.", "Counting from the valence-band top, the study from r²SCAN+rVV10's energies, in the same gap, has (0/−1) shallow, about 0.018 eV from the valence-band top by a hydrogen-like model.", "At a charge of −1, it has 4 In at 2.23 Å, where As had 4 In at 2.63 Å.", "In HSE06 some of the charge is in a band at a charge of 0, so that state is left out.", "These further numbers aren't settled. A state at a charge of 0 isn't counted, since some of the charge is in a band. If it is counted, then by HSE06's own states, at 0 and −1, (0/−1) lies 0.20 eV inside the valence band. The energy of so spread a hole depends on the cell. At its one k-point, the perfect crystal's highest filled level lies 0.46 eV below the valence-band top, and the hole gains up to 0.10 eV by exchange with itself.", "The remaining notes are on the crystal's structure and ground state.", "In r²SCAN+rVV10, a gap as narrow as this crystal's is often half the real one, or less."]}, "run_times": {"this_property": ["Our DFT code, r²SCAN single point, 2 runs (8 atoms): 10 s (54 k-points) and 20 s (180 k-points) on 4 vCPUs (AMD EPYC).", "Our DFT code, r²SCAN single point with band energies (8 atoms, 108 k-points, bands at 135 k-points): 10 s on 16 vCPUs (AMD EPYC).", "Our DFT code, r²SCAN single point with band energies, 3 runs (8 atoms, 108 k-points): from 10 s (bands at 4 k-points) to 14 s (bands at 17 k-points) on 4 vCPUs (AMD EPYC), summing to 35 s.", "Our DFT code, HSE06 single point with band energies (8 atoms, 108 k-points, bands at 3 k-points): 2.3 min on 16 vCPUs (AMD EPYC).", "Our DFT code, r²SCAN DFPT permittivity and Born charges with their ground state (8 atoms, 54 k-points): 87 s on 16 vCPUs (AMD EPYC).", "Our DFT code, r²SCAN DFPT Γ-point phonons with their ground state (8 atoms, 54 k-points): 7.7 min on 16 vCPUs (AMD EPYC).", "pydefect, finite-size charge corrections, 16 runs: 2 to 3 s each on 4 vCPUs (AMD EPYC), summing to 38 s.", "Its runs, timed or not, include those on the perfect crystal, and the semilocal search for the defect's structures."]}}